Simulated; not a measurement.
{"formula": "NbWFe4", "space_group": "F-43m", "property": "electric field gradients and quadrupole couplings", "method": {"name": "r²SCAN", "program": "dft", "known_error": "In our tests on 74 crystals, none a known magnet or with a U, 83 quadrupole couplings lay typically 10% from the measured ones, but small ones can be far off, and in four salts with nearly degenerate d orbitals Fe's Mössbauer splittings were mostly 1.6 to 3 times too large."}, "notes": ["The gradients are for atoms at rest. Vzz is the tensor's principal value of largest size.", "Spin–orbit coupling is left out, which can move the gradients at and beside W. In our tests it moved some heavy elements' by next to nothing, and Bi's in Bi₂Se₃ by over half.", "The gradients are those of the magnetic state, whose order, uneven filling of the orbitals or slight distortion can give a site a gradient or an asymmetry that the structure's symmetry forbids. Where it makes a site's atoms differ, the largest is given.", "The remaining notes are on the crystal's structure and ground state.", "r²SCAN puts the magnetic metals Cr, Fe and Co too low in energy beside many of their compounds, so one that has been made can seem unstable, most of all where that element is among its competing phases.", "r²SCAN can give a metal moments that are too large, or that the real one lacks, and can choose the wrong order."], "values": {"sites": {"Nb": {"Vzz_1e21_V_per_m2": 0.0}, "W": {"Vzz_1e21_V_per_m2": 0.0}, "Fe": {"Vzz_1e21_V_per_m2": -3.56, "asymmetry": 0.0, "Vzz_axis": "along ⟨111⟩"}}}, "structure": {"cell": {"a": 6.824}, "sites": [["Nb", "4a", 0, 0, 0], ["W", "4c", 0.25, 0.25, 0.25], ["Fe", "16e", 0.6247, 0.6247, 0.6247]], "relaxed_in": "r²SCAN", "starting_structure": "a calculated one from the Alexandria database"}, "ground_state": {"method": "r²SCAN", "program": "dft", "energy_above_hull_meV_per_atom": 81, "magnetic_order": "ferromagnetic"}, "notes_on_the_results": {"notes": ["Among the atoms of Fe, Vzz lies along 4 different directions.", "By Löwdin's projections, Fe's d orbitals hold 6.74 electrons, and dxy + dx²−y² − (dxz + dyz)/2 − dz² is −0.07, with z along the axis of Vzz. These counts move charge from anions to cations, so they compare only between sites with like neighbours, and to about 0.03 electron. A positive imbalance makes Vzz more positive, but uneven p orbitals, which aren't counted, often outweigh it."]}, "run_times": {"this_property": ["r²SCAN single point with electric field gradients (6 atoms, 17×17×17 k-mesh, spin-polarised): 29 s on 16 vCPUs (AMD EPYC).", "r²SCAN single point with electric field gradients (6 atoms, 13×13×13 k-mesh, spin-polarised): 78 s on 4 vCPUs (Intel Xeon).", "r²SCAN single point (6 atoms, 10×10×10 k-mesh, spin-polarised): 46 s on 4 vCPUs (Intel Xeon).", "Together these used 16 vCPU-minutes."]}}